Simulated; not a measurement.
{"formula": "PbSe", "space_group": "Fm-3m", "property": "infrared spectrum", "method": {"name": "r²SCAN+rVV10, from the harmonic vibrations at Γ and the Born charges, with the response to a field in r²SCAN", "program": "dft", "known_error": "In our tests of r²SCAN on 200 measured infrared and Raman lines of 41 crystals, half of the frequencies were within 1.6% and nine in ten within 7%, soft ones worst, but no intensity was compared with a measurement."}, "notes": ["By symmetry, the optical modes are T1u, seen in infrared spectra alone.", "The lines are at their harmonic, transverse frequencies. Stability away from Γ wasn't calculated. Intensities are areas, averaged over directions and for a mole of the formula as it's written. A relative one has the largest as 100. Only the main shares of the kinetic energy are given.", "The remaining notes are on the crystal's structure and ground state.", "Without spin–orbit coupling, the gap in r²SCAN+rVV10 of a compound of Pb, Bi or Po can be far wider than the real one, as it is in PbTe and Bi₂Te₃.", "With spin–orbit coupling a gap in r²SCAN+rVV10 is usually too narrow, so it needn't be nearer the real one than the gap without."], "caution": "Some of these results are doubtful; see the notes after them.", "structure": {"cell": {"a": 6.14}, "sites": [["Pb", "4a", 0, 0, 0], ["Se", "4b", 0.5, 0.5, 0.5]], "relaxed_in": "r²SCAN+rVV10", "starting_structure": "a measured one from the Crystallography Open Database"}, "values": {"infrared_active_lines": 1, "strongest_line_cm-1": 44, "its_intensity_km_per_mol": 1205, "total_intensity_km_per_mol": 1205, "highest_polar_longitudinal_frequency_cm-1": 148, "lines": [{"frequency_cm-1": 44, "symmetry": "T1u", "relative_intensity": 100, "raman_active": false, "kinetic_energy": "Se 72%, Pb 28%"}]}, "measured": ["Measured: zone-centre LO phonon 135 cm⁻¹ (Raman scattering).", "Measured: zone-centre LO phonon 133 cm⁻¹ (NaCl type, 300 K)."], "ground_state": {"method": "r²SCAN+rVV10", "program": "dft", "energy_above_hull_meV_per_atom": 0, "magnetic_order": "none"}, "notes_on_the_results": {"notes": ["The Born charges, as means over directions and each element's atoms, are 4.85 for Pb and −4.85 for Se. A flat surface's strongest phonon polariton, at which the permittivity is −1, lies at 144 cm⁻¹.", "Spin–orbit coupling closes the gap in r²SCAN+rVV10, so these values, which leave it out, may be far off.", "The remaining notes are on the crystal's structure and ground state.", "An estimate puts this formula's other structure higher. It rests on a stored DFT result in the DFT code's r²SCAN+rVV10."]}, "run_times": {"this_property": ["r²SCAN+rVV10 finite-difference Γ-point phonons with their ground state (2 atoms, 9×9×9 k-mesh): 13 s on 4 vCPUs (Intel Xeon).", "r²SCAN+rVV10 finite-difference Γ-point phonons with their ground state (2 atoms, 14×14×14 k-mesh): 38 s on 16 vCPUs (Intel Xeon).", "r²SCAN DFPT permittivity and Born charges with their ground state (2 atoms, 9×9×9 k-mesh, 12×12×12 k-mesh for the field's response in a reduced basis): 42 s on 4 vCPUs (Intel Xeon).", "Together these used 14 vCPU-minutes."]}}